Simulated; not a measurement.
{"formula": "In2Se3", "space_group": "I4_1/amd", "property": "relaxed structure and formation energy", "method": {"name": "r²SCAN+rVV10", "program": "dft"}, "notes": ["A learned potential took the relaxation's first steps, and DFT finished it. No distortion of lower symmetry was looked for, except any that an order of spins or orbitals brings, so the crystal may be unstable against one.", "The hull is built from a list of measured and predicted phases of these elements, in the same method. Most of those were relaxed by a learned potential and then loosely by DFT, which in a few left the potential's cell as it was.", "A label such as In1 counts that element's sites, in the structure's order.", "The formation energy is relative to fcc In and trigonal Se."], "caution": "Some of these results are doubtful; see the notes after them.", "values": {"formation_energy_eV_per_atom": -0.674, "energy_above_hull_meV_per_atom": 0, "cohesive_energy_eV_per_atom": 3.35, "band_gap_eV": 0.7, "density_g_per_cm3": 5.71, "volume_Å3_per_atom": 27.14, "magnetic_order": "none", "dimensions_of_bonding": 3, "is_polar": false, "nearest_neighbours_Å": {"In–Se": 2.6}, "neighbours": {"In1": "6 Se (2 at 2.68 and 4 at 2.79 Å) [InSe₆ octahedron]", "In2": "4 Se at 2.60 Å [InSe₄ tetrahedron, angles 105 to 115°]", "In3": "6 Se at 2.68 to 2.84 Å [InSe₆ octahedron, angles 79 to 98°]", "Se1": "3 In at 2.68 Å", "Se2": "4 In (1 at 2.60, 1 at 2.77 and 2 at 2.79 Å)", "Se3": "4 In (1 at 2.60, 1 at 2.75 and 2 at 2.84 Å)"}, "shortest_distances_of_other_pairs_Å": {"In–In": 3.63}, "lowest_mixture_of_other_formulas": [{"formula": "In11Se16", "space_group": "P-4m2", "share_of_atoms": 0.982, "formation_energy_eV_per_atom": -0.661, "structure_is_by_analogy": true}, {"formula": "Se", "share_of_atoms": 0.018}], "energy_above_that_mixture_meV_per_atom": -25}, "measured": ["Measured on In2Se3 (phase not stated): band gap 1.25 eV (298 K).", "Measured on In2Se3 (alpha, 3R rhombohedral, R3m): band gap 1.42 eV (single crystal, UV-vis absorption).", "Measured on In2Se3 (α): band gap 1.35 eV.", "Measured on In2Se3 (phase not stated): cohesive energy 3.05 eV per atom (heats of formation).", "Measured on In2Se3 (hexagonal): density 5.8 g/cm³ (298 K).", "Measured on In2Se3 (hexagonal): formation enthalpy -343 kJ/mol.", "Measured on In2Se3 (α): formation enthalpy -344 kJ/mol (298.15 K, combustion calorimetry).", "Measured on In2Se3 (R3m): formation enthalpy -275.8 kJ/mol (recommended value from an assessment of experiments).", "Measured on In2Se3 (R-3m): volume 27.85 Å³/atom (diffraction)."], "structure": {"origin_choice": 2, "cell": {"a": 8.008, "c": 33.854}, "sites": [["In", "8c", 0, 0, 0], ["In", "8e", 0, 0.25, 0.2046], ["In", "16h", 0, 0.0231, 0.6671], ["Se", "16h", 0, 0.0049, 0.0793], ["Se", "16h", 0, 0.0082, 0.7488], ["Se", "16h", 0, 0.0239, 0.4134]], "relaxed_in": "r²SCAN+rVV10", "before_relaxation": {"source": "a guess, made by putting other elements into another crystal's structure, and relaxing or resizing it with learned potentials", "space_group": "I4_1/amd", "origin_choice": 2, "cell": {"a": 8.034, "c": 34.077}, "sites": [["In", "8c", 0, 0, 0], ["In", "8e", 0, 0.25, 0.2045], ["In", "16h", 0, 0.0223, 0.6674], ["Se", "16h", 0, 0.0064, 0.0788], ["Se", "16h", 0, 0.0084, 0.7488], ["Se", "16h", 0, 0.0238, 0.4131]]}}, "notes_on_the_results": {"notes": ["Through their 6 Se, In1 and In3 each share edges with 6 In, and corners with 4 In (In–Se–In 115 to 130°). Through its 4 Se, In2 shares corners with 12 In (In–Se–In 115 to 130°).", "Another structure of this formula, a measured one (COD 2106380) in space group P6_1, lies 5 meV per atom above the crystal, which counts as a tie, and its volume is about 7% larger.", "The relaxed crystal is itself among the listed phases, one built by analogy with a form of In₂S₃.", "No moments survive from a start with parallel spins.", "Whether the band gap is direct is left open, since the calculated cell is nearly 3 copies of a smaller one, whose bands it folds together.", "At its size, the gap in r²SCAN+rVV10 is typically 20 to 40% too narrow, by our tests, and can be under half the real one."], "on_the_method": {"known_error": "On compounds with a large volume per atom in our tests, it missed measured formation enthalpies by 0.06 eV per atom and volumes by 1.7% on average. Its competing phases and elements may have used any of our builds. Put on one zero, their energies agreed within 0.13 meV per atom in nine of ten, but about one magnetic run in fifty ended in another state."}}, "run_times": {"relaxation_and_ground_state": ["The learned potential PET-MAD, first guess at the structure, which DFT may not use (40 atoms): 11 s on 4 vCPUs (AMD EPYC).", "r²SCAN+rVV10 single point, 2 runs (40 atoms): 16 s (75 k-points) and 19 s (9 k-points, spin-polarised) on 16 vCPUs.", "r²SCAN+rVV10 relaxation (40 atoms, 25 k-points, 6 steps): 25 s on 16 vCPUs (AMD EPYC).", "r²SCAN+rVV10 single point with band energies, 2 runs (40 atoms, 25 k-points): 37 s (bands at 27 k-points) and 57 s (bands at 15 k-points) on 16 vCPUs (Intel Xeon).", "Together these used 42 vCPU-minutes."]}}